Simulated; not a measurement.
{"formula": "K2LiVO4", "space_group": "C2/m", "property": "band gap under pressure", "method": {"name": "r²SCAN, from cells of slightly less and more volume with the shape and atoms relaxed, at 0 K", "program": "dft", "known_error": "In our tests of r²SCAN on nine mostly stiff crystals without moments, the gap's dE/d ln V was on average 1.0 eV from the measured one and its dE/dP 7 meV per GPa, though a soft crystal's error per GPa can be many times that."}, "notes": ["The remaining notes are on the crystal's structure and ground state.", "In a chromate or an alkali metal's vanadate, the gap in r²SCAN can be too wide, as four were by 15 to 23% in our tests."], "caution": "Some of these results are doubtful; see the notes after them.", "structure": {"cell": {"a": 8.368, "b": 7.68, "c": 7.479, "beta": 90.34}, "sites": [["K", "4g", 0, 0.2154, 0], ["K", "4i", 0.299, 0, 0.3245], ["Li", "4h", 0, 0.1765, 0.5], ["V", "4i", 0.2875, 0, 0.7444], ["O", "4i", 0.0975, 0, 0.6567], ["O", "4i", 0.279, 0, 0.9728], ["O", "8j", 0.1123, 0.3193, 0.3282]], "relaxed_in": "r²SCAN", "starting_structure": "a measured one from the Crystallography Open Database"}, "values": {"gap_slope_with_pressure_meV_per_GPa": 16.2, "gap_slope_with_log_volume_eV": -0.64, "least_direct_gap_slope_with_log_volume_eV": -0.63, "hydrostatic_bulk_modulus_GPa": 39.9}, "ground_state": {"method": "r²SCAN", "program": "dft", "energy_above_hull_meV_per_atom": 0, "band_gap_eV": 4.39, "magnetic_order": "none"}, "notes_on_the_results": {"notes": ["With 2% less and more volume (steps of 0.02 in ln V), and the shape and atoms relaxed, the pressure changes by +0.84 and −0.76 GPa, which is a bulk modulus of 39.9 GPa. Each 1% of volume changes a by 0.54%, b by 0.17% and c by 0.28%, and the angles too.", "The r²SCAN gap changes by +9 meV when squeezed and by −17 meV when stretched, so dE/d ln V is −0.64 eV and dE/dP is 16.2 meV per GPa. The two sides differ, so that slope is rough.", "The least direct gap changes by +14 meV when squeezed and by −12 meV when stretched, so its dE/d ln V is −0.63 eV and its dE/dP is 15.9 meV per GPa.", "A slope of under 1 eV in the volume is within the method's error, so even its sign is unsure."]}, "run_times": {"this_property": ["r²SCAN relaxation in a fixed cell, 9 runs (16 atoms, 150 k-points): from 13 s (3 steps) to 25 s (5 steps) on 16 vCPUs (AMD EPYC), summing to 2.6 min.", "r²SCAN single point with band energies, 3 runs (16 atoms, 36 k-points): from 8 s to 10 s (both of those: bands at 59 k-points) on 16 vCPUs (AMD EPYC), summing to 27 s.", "Together these used 50 vCPU-minutes."]}}